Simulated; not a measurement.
{"formula": "LiTl2AgS4", "space_group": "I-4", "property": "relaxed structure and formation energy", "method": {"name": "r²SCAN+rVV10", "program": "dft"}, "notes": ["A learned potential took the relaxation's first steps, and DFT finished it. No distortion of lower symmetry was looked for, except any that an order of spins or orbitals brings, so the crystal may be unstable against one.", "The values with spin–orbit coupling rest on a further run, with no atom moved. All the others leave it out.", "The hull is built from a list of measured and predicted phases of these elements, in the same method. Most of those were relaxed by a learned potential and then loosely by DFT, which in a few left the potential's cell as it was.", "In our tests the cohesive energies of 22 transition metals missed by 0.4 eV per atom on average, and a compound carries its elements' errors in proportion.", "Without spin–orbit coupling, which lowers free atoms of Tl, Pb, Bi and Po, the cohesive energy is too high.", "A label such as Tl1 counts that element's sites, in the structure's order.", "The formation energy is relative to bcc Li, hcp Tl, fcc Ag and orthorhombic S₈.", "Our list of phases has no other structure of this formula, so none was compared.", "r²SCAN+rVV10 puts Cu's and Ag's filled d levels too high, so such a compound's gap is typically 0.6 to 1.1 eV too narrow, and can close."], "caution": "Some of these results are doubtful; see the notes after them.", "structure": {"cell": {"a": 5.807, "c": 11.531}, "sites": [["Li", "2a", 0, 0, 0], ["Tl", "2b", 0, 0, 0.5], ["Tl", "2c", 0, 0.5, 0.25], ["Ag", "2d", 0, 0.5, 0.75], ["S", "8g", 0.239, 0.2417, 0.8788]], "relaxed_in": "r²SCAN+rVV10", "before_relaxation": {"source": "a calculated one from the Open Quantum Materials Database", "space_group": "I-4", "cell": {"a": 5.868, "c": 11.761}, "sites": [["Li", "2a", 0, 0, 0], ["Tl", "2b", 0, 0, 0.5], ["Tl", "2c", 0, 0.5, 0.25], ["Ag", "2d", 0, 0.5, 0.75], ["S", "8g", 0.2388, 0.2428, 0.8783]]}}, "values": {"formation_energy_eV_per_atom": -0.476, "energy_above_hull_meV_per_atom": 12, "cohesive_energy_eV_per_atom": 3.2, "band_gap_eV": 0.65, "gap_is_direct": true, "least_direct_gap_eV": 0.65, "density_g_per_cm3": 5.57, "volume_Å3_per_atom": 24.3, "magnetic_order": "none", "formation_energy_with_spin_orbit_eV_per_atom": -0.469, "band_gap_with_spin_orbit_eV": 0.64, "least_direct_gap_with_spin_orbit_eV": 0.64, "dimensions_of_bonding": 3, "is_polar": false, "nearest_neighbours_Å": {"Li–S": 2.42, "Ag–S": 2.53, "Tl–S": 2.54}, "neighbours": {"Li": "4 S at 2.42 Å [LiS₄ tetrahedron]", "Tl1": "4 S at 2.55 Å [TlS₄ tetrahedron, angles 107 to 114°]", "Tl2": "4 S at 2.54 Å [TlS₄ tetrahedron]", "Ag": "4 S at 2.53 Å [AgS₄ tetrahedron]", "S": "1 Li at 2.42 Å, 1 Ag at 2.53 Å and 2 Tl at 2.54 and 2.55 Å"}, "lowest_mixture_of_other_formulas": [{"formula": "LiTlS2", "space_group": "Pna2_1", "share_of_atoms": 0.5, "formation_energy_eV_per_atom": -0.751, "structure_is_by_analogy": true}, {"formula": "AgS2", "space_group": "Pa-3", "share_of_atoms": 0.202, "formation_energy_eV_per_atom": -0.093, "structure_is_by_analogy": true}, {"formula": "Tl4S3", "space_group": "P2_1/c", "share_of_atoms": 0.168, "formation_energy_eV_per_atom": -0.371, "structure_is_from": "the Materials Project"}, {"formula": "Tl2Ag4S3", "space_group": "Pmmn", "share_of_atoms": 0.13, "formation_energy_eV_per_atom": -0.235, "structure_is_by_analogy": true}], "energy_above_that_mixture_meV_per_atom": 12}, "notes_on_the_results": {"notes": ["With a gap as narrow as this crystal's, r²SCAN+rVV10 can put the wrong valley lowest, as it does in Ge.", "Through its 4 S, Li shares corners with 8 Tl and 4 Ag. Through its 4 S, each Tl shares corners with 4 Li, 4 Tl (Tl–S–Tl 107°) and 4 Ag. Through its 4 S, Ag shares corners with 4 Li and 8 Tl.", "No moments survive from a start with parallel spins.", "The band gap is direct, at Γ."], "on_the_method": {"known_error": "On compounds with a large volume per atom in our tests, it missed measured formation enthalpies by 0.06 eV per atom and volumes by 1.7% on average. Its competing phases and elements may have used any of our builds. Put on one zero, their energies agreed within 0.13 meV per atom in nine of ten, but about one magnetic run in fifty ended in another state."}}, "run_times": {"relaxation_and_ground_state": ["The learned potential PET-MAD, first guess at the structure, which DFT may not use (8 atoms): 11 s on 4 vCPUs (AMD EPYC).", "r²SCAN+rVV10 single point, 4 runs (8 atoms): from 4 s (75 k-points) to 10 s (200 k-points) on 4 vCPUs, summing to 31 s.", "r²SCAN+rVV10 relaxation (8 atoms, 5×5×5 k-mesh, 5 steps): 5 s on 16 vCPUs (AMD EPYC).", "r²SCAN+rVV10 single point with band energies (8 atoms, 128 k-points, bands at 97 k-points): 5 s on 16 vCPUs (AMD EPYC).", "r²SCAN+rVV10 single point with band energies (8 atoms, 128 k-points, bands at 3 k-points): 7 s on 4 vCPUs (AMD EPYC).", "r²SCAN+rVV10+SOC single point with band energies (8 atoms, 75 k-points, bands at 9 k-points): 8 s on 16 vCPUs (Intel Xeon).", "Together these used 8.1 vCPU-minutes."]}}